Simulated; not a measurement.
{"formula": "YZr5Ru6", "space_group": "Cmmm", "property": "optical response and colour of a metal", "method": {"name": "r²SCAN", "program": "dft", "known_error": "In our tests on 21 metals, its reflectance near 633 nm missed the measured one by 4 percentage points in the median, but by 19 to 28 in copper, TiN and AuAl₂, and in an earlier test by 38 in VN."}, "notes": ["The spectrum is that of independent particles, without local fields or spin–orbit coupling. The free electrons' damping isn't calculated, but taken as 0.1 eV. The transitions between bands are smeared by 0.1 eV, and their lifetimes, which would smooth peaks and dips, are left out.", "A reflectance is a flat surface's at normal incidence, and the colour is that of its mirror reflection in daylight. They and ε are means over polarisations. The film is free-standing and has that mean ε, and the sunlight is AM1.5G. The sphere is far smaller than the wavelength, and a value for a range is a mean over photon energy. The dip is the lowest clear local minimum from 390 to 750 nm, and its place is only rough.", "The lowest plasmon is taken as the first energy at which ε₁ rises through zero with an ε₂ under 2, or under 5 if that zero is sharp. The strongest peak of energy loss can lie far higher. Over 8 eV ε₁ often grazes zero, so the plasmon can be many eV wide, and another zero could have counted. Its energy hasn't been tested against measurement."], "structure": {"cell": {"a": 4.639, "b": 13.924, "c": 6.562}, "sites": [["Y", "2a", 0, 0, 0], ["Zr", "2d", 0, 0, 0.5], ["Zr", "4i", 0, 0.3326, 0], ["Zr", "4j", 0, 0.3333, 0.5], ["Ru", "4l", 0, 0.5, 0.2587], ["Ru", "8n", 0, 0.1701, 0.2537]], "relaxed_in": "r²SCAN", "starting_structure": "a calculated one from the Alexandria database"}, "values": {"unscreened_plasma_energy_of_free_electrons_eV": 4.74, "least_unscreened_plasma_energy_over_polarisations_eV": 4.67, "polarisation_of_plasmon_and_onset": "none, as they are those of the mean ε", "lowest_plasmon_eV": 11.63, "interband_onset_eV": null, "reflectance_percent": {"450 nm": 47, "550 nm": 48, "633 nm": 54, "650 nm": 55}, "permittivity_at_633_nm": {"ε1": 2.1, "ε2": 22}, "dip_in_reflectance": {"wavelength_nm": 480, "reflectance_percent": 46}, "interband_ε2": {"0.5 eV": 18, "0.75 eV": 27, "1 eV": 24, "1.25 eV": 25, "1.5 eV": 29, "2 eV": 21, "3 eV": 19, "5 eV": 13}, "colour_CIELAB": {"L*": 75, "a*": 4, "b*": 2, "C*": 4}, "sunlight_absorbed_by_an_opaque_piece_percent": 45, "daylight_through_a_10_nm_film_percent": 24, "width_of_hyperbolic_range_eV": 0.0, "absorption_of_a_small_sphere_in_water_um2_per_um3": {"400 to 700 nm": 11, "700 to 1350 nm": 4.5}, "mean_interband_ε2_from_800_to_2500_nm": 25}, "ground_state": {"method": "r²SCAN", "program": "dft", "energy_above_hull_meV_per_atom": 11, "magnetic_order": "none"}, "notes_on_the_results": {"notes": ["The free electrons' plasma energy is 4.74 eV (4.7 along a, 4.7 along b and 4.9 along c). The mean ε₁ first rises through zero at 0.92 eV, but with an ε₂ of 27 that is too damped to count as a plasmon. The lowest zero that is sharp, or has little loss, is the plasmon at 11.63 eV.", "Up to 8 eV, the mean ε₂ of the transitions between bands has local peaks of 30 at 1.6 eV and 24 at 3.7 eV. It is already over 1 at 0.3 eV, the lowest energy that is looked at, so no onset is given. A clear window, in which it stays under 1 just above the plasmon, is looked for only where the plasmon lies under 5 eV.", "The absorption of a small sphere of it in water has no strong, clear peak between 0.5 and 5 eV, but rises to 40 μm² per μm³ by 5 eV. The sphere's plasmon needs ε₁ near −3.5 and a small ε₂.", "From 3.80 eV to 3.86 eV, ε₁ is negative for one polarisation and positive for another. But to count as hyperbolic it has to be larger in size than ε₂ in both, and no such range is 0.05 eV wide. Within that stretch it comes nearest at 3.83 eV, where ε is −0.60 + 24i along a, −0.59 + 23i along b and 0.55 + 23i along c."]}, "run_times": {"this_property": ["r²SCAN single point with independent-particle optics (12 atoms, 320 k-points, 80-point k-mesh for the optics, 208 bands, k·p interpolation between the k-points): 5.1 min on 4 vCPUs (Intel Xeon)."]}}